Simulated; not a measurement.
{"formula": "Y2Co5B4", "space_group": "Fmmm", "property": "plasma frequency and Fermi velocity", "method": {"name": "r²SCAN", "program": "The DFT code and BoltzTraP2 26.3.1", "known_error": "In our tests on 28 metals, its plasma frequencies missed the measured ones by 13% in the median and were mostly too high, most of all in the magnets Fe and FeSn, at 1.7 and 2.6 times the measured."}, "notes": ["BoltzTraP2 interpolated the bands from 803 irreducible k-points. The sums over the Fermi surface are at 300 K, without spin–orbit coupling. The plasma frequency is Drude's, unscreened. All electrons are taken to have one mean free path λ, which isn't calculated. Correlations that make electrons heavier are left out.", "These are the figures of the magnetic order that is given, and can change much with that order.", "The remaining notes are on the crystal's structure and ground state.", "r²SCAN puts the magnetic metals Cr, Fe and Co too low in energy beside many of their compounds, so one that has been made can seem unstable, most of all where that element is among its competing phases.", "r²SCAN can give a metal moments that are too large, or that the real one lacks, and can choose the wrong order."], "structure": {"cell": {"a": 5.037, "b": 9.22, "c": 10.594}, "sites": [["Y", "8i", 0, 0, 0.3562], ["Co", "4a", 0, 0, 0], ["Co", "8e", 0.25, 0.25, 0], ["Co", "8f", 0.25, 0.25, 0.25], ["B", "16m", 0, 0.1593, 0.1302]], "relaxed_in": "r²SCAN", "starting_structure": "a calculated one, made by putting other elements into a structure from the Materials Project or the Crystallography Open Database and relaxing it with the learned potential PET-OMat"}, "values": {"plasma_frequency_eV": 2.56, "rms_fermi_velocity_1e5_m_per_s": 3.17, "resistivity_times_mean_free_path_1e-16_ohm_m2": 25.4, "lowest_plasma_frequency_eV": 2.19, "highest_plasma_frequency_eV": 3.09, "resistivity_times_mean_free_path_along_best_axis_1e-16_ohm_m2": 19.7, "resistivity_times_mean_free_path_along_worst_axis_1e-16_ohm_m2": 30.1, "spin_polarisation_of_current_percent": 14}, "ground_state": {"method": "r²SCAN", "program": "dft", "energy_above_hull_meV_per_atom": 24, "magnetic_order": "ferromagnetic"}, "notes_on_the_results": {"notes": ["The plasma frequency is 3.09 eV along b, 2.30 along a and 2.19 along c, with a root mean square of 2.56.", "The resistivity times λ is 19.7 × 10⁻¹⁶ Ω m² along b, 29.4 along a and 30.1 along c, with a harmonic mean of 25.4.", "The mean plasma frequency is 1.93 eV for the majority spin and 1.68 eV for the minority spin, which add in squares. In these sums the two spins have 0.19 and 0.09 states per eV and atom, with root-mean-square velocities of 2.90 and 3.67 × 10⁵ m/s. With one relaxation time, the current's spin polarisation is 14%, in favour of the majority spin."]}, "run_times": {"this_property": ["r²SCAN single point with band energies, 6 runs (11 atoms, 720 k-points, spin-polarised): from 19 s (bands at 401 k-points) to 31 s (bands at 320 k-points) on 16 vCPUs (AMD EPYC), summing to 2.7 min.", "BoltzTraP2, band interpolation and Boltzmann transport, 3 runs (11 atoms): from 4 s (12 bands, 125 irreducible k-points) to 8 s (13 bands, 803 irreducible k-points) on 4 vCPUs (AMD EPYC), summing to 16 s.", "Together these used 44 vCPU-minutes."]}}